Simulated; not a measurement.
{"material": "I4/mcm V₅Si₃(101) on Pm-3m Cu₃Au(111)", "family": "joints between two conductors", "design": {"substrate": "Cu3Au", "film": "V5Si3", "fit": 1}, "method": "One abrupt interface between two stoichiometric slabs in vacuum, at 0 K, with the film strained to the substrate. Indices are on the axes of each space group's standard setting. Each crystal was relaxed beforehand in r²SCAN+rVV10 in VASP. The learned potential PET-MAD ranked its faces and endings, and with D3 chose the arrangement, and but for magnetic metals and some other magnets set the film's thinning and inner displacements and each slab's far face, which DFT holds as they are. r²SCAN+rVV10 in our DFT code (PAW, 480 eV, dipole correction) relaxed up to 6 Å on each side of the interface, and the same atoms of each slab alone, for up to three pairs of endings. The values are those of the pair with the highest work of separation less the cost of its two cuts, which is the potential's less what the bare slabs gain in DFT.", "check_against_measurements": {"summary": "The works were compared with published values for 30 pairs. The 6 pairs of solid elements, whose values rest on estimated surface energies, were 0.27 J/m² off (root mean square), but the 24 of a metal on a carbide, nitride or boride, mostly measured as liquid drops and then raised by 28% (the median by which the solid metals' calculated surface energies exceed their liquids' measured surface tensions), were 1.3 J/m² too high on average, and their differences hardly beat predicting none (1.15 against 1.26 J/m²). The work functions of 41 faces, nearly all of elements, were 0.31 eV off, and 0.11 eV too low on average. Works between other compounds, and the distance, are unchecked. About a fifth of the library was added after this comparison: most of its magnets, ordered alloys and semimetals, every crystal of over 24 atoms, and those with Pr, Nd or a noble gas.", "properties": {"work of separation": {"bar": "missed, with an error in a change of 1.18 J/m², against a bar of 0.45 and 1.44 for predicting no change", "least_change_taken_as_resolved": "1.45 J/m²"}, "contact potential": {"bar": "missed, with an error in a change of 0.41 eV, against a bar of 0.30 and 0.82 for predicting no change", "least_change_taken_as_resolved": "0.45 eV"}}}, "warnings": ["Nothing tests how far the two crystals would react in time, or whether this interface could be grown. Other faces, endings or oxygen contents can give very different values."], "substrate": {"formula": "Cu3Au", "space_group": "Pm-3m", "lattice_lengths_A": [3.726, 3.726, 3.726], "face": "(111)", "cells_in_the_ending": 1, "outer_planes_before_relaxing": "Cu₃Au, Cu₃Au at 2.2 Å", "on_the_relaxed_bare_face": "each element's outermost atom lies at a depth of 0.0 Å for Au and 0.1 Å for Cu", "bare_work_function_eV": 5.01}, "film": {"formula": "V5Si3", "space_group": "I4/mcm", "lattice_lengths_A": [9.34, 9.34, 4.69], "face": "(101)", "cells_in_the_ending": 1, "outer_planes_before_relaxing": "V, VSi at 0.5 Å, V₂Si at 0.8 Å, Si at 1.1 Å", "on_the_relaxed_bare_face": "each element's outermost atom lies at a depth of 0.0 Å for V and 0.2 Å for Si", "note": "The lattice lengths are the unstrained crystal's, and the bare levels the strained film's.", "bare_work_function_eV": 4.35}, "fit": "2 cells of V₅Si₃(101) on 4 of Cu₃Au(111), with [010] along [1-21], in 96.2 Å² and 192 atoms; the film is strained by +0.8% and −2.3% in the plane and +0.5% along its normal", "values": {"work_of_separation_J_per_m2": 3.29, "shortest_distance_across_A": 2.37, "contact_potential_eV": -0.66}, "standard_errors": {}, "definitions": {"work_of_separation_J_per_m2": "The energy to part the interface into two relaxed slabs, with the film still strained.", "shortest_distance_across_A": "The shortest distance between an atom of the substrate and one of the film.", "contact_potential_eV": "The film's work function less the substrate's, on the bare faces that join."}, "search": ["the learned potential PET-MAD, with D3's dispersion, relaxed 48 placings of 3 pairs of endings, and has a work of separation of 3.73 J/m² for this one", "Cu₃Au ends, before relaxing and in one cell of its face, in Cu₃Au, Cu₃Au at 2.2 Å", "V₅Si₃ ends, before relaxing and in one cell of its face, in V, VSi at 0.5 Å, V₂Si at 0.8 Å, Si at 1.1 Å"], "other_endings": ["in the same DFT with V₅Si₃ ending in VSi, V₂Si at 0.4 Å, Si at 0.7 Å, V at 1.1 Å, which ranks 0.21 J/m² behind: contact potential −0.68 eV and work of separation 3.27 J/m², with a bare work function of 4.33 eV for V₅Si₃ and Si–Cu nearest across (its joined cell's furthest atom, of Cu, moved 0.68 Å)", "in the same DFT with V₅Si₃ ending in V, V at 0.6 Å, VSi at 1.1 Å, V₂Si at 1.4 Å, which ranks 0.26 J/m² behind: contact potential −1.19 eV and work of separation 3.21 J/m², with a bare work function of 3.82 eV for V₅Si₃ and V–Cu nearest across (its joined cell's furthest atom, of Cu, moved 1.19 Å)"], "bonding": "shortest distance across 2.37 Å (Si–Cu, the film's atom first); contacts within 1.17 times their covalent radii and 0.7 Å of both atoms' shortest: Si–Cu 12.5 per nm² at 2.37–2.61 Å, V–Cu 22.9 per nm² at 2.52–3.20 Å, Si–Au 4.2 per nm² at 2.52–2.80 Å, V–Au 7.3 per nm² at 2.57–3.18 Å", "structure": {"cell_A": [[0.0, 9.127, 0.0], [-10.539, 0.0, 0.0], [0.0, 0.0, 38.4]], "symbols": "Cu Cu Cu Au Cu Cu Cu Au Cu Cu Cu Au Cu Cu Cu Au Cu Cu Cu Au Cu Cu Cu Au Cu Cu Cu Au Cu Cu Cu Au Cu Cu Cu Au Cu Cu Cu Au Cu Cu Cu Au Cu Cu Cu Au Cu Cu Cu Au Cu Cu Cu Au Cu Cu Cu Au Cu Cu Cu Au Cu Cu Cu Au Cu Cu Cu Au Cu Cu Cu Au Cu Cu Cu Au Cu Cu Cu Au Cu Cu Cu Au Cu Cu Cu Au Cu Cu Cu Au V Si V V Si V Si V V Si V V Si V Si V V Si V V Si V Si V V Si V V Si V Si V V Si V V Si V Si V V Si V V Si V Si V V Si V V Si V Si V V Si V V Si V Si V V Si V V Si V Si V V Si V V Si V Si V V Si V V Si V Si V V Si V V Si V Si V", "substrate_atoms": 96, "positions_from_the_learned_potential_A": [[-6.63, 3.83, 7.43], [-5.27, 1.47, 7.43], [-3.91, 3.83, 7.43], [-2.63, 1.52, 7.32], [-1.33, 0.77, 9.52], [-2.63, 3.03, 9.51], [-3.94, 0.77, 9.51], [-5.27, 3.04, 9.53], [-3.95, 2.28, 11.65], [-5.27, 4.57, 11.65], [-6.59, 2.28, 11.65], [-7.9, 4.56, 11.65], [-6.57, 3.8, 13.82], [-5.27, 1.55, 13.81], [-3.97, 3.78, 13.8], [-2.62, 1.5, 13.8], [-1.27, 0.74, 16.01], [-2.63, 2.99, 15.9], [-3.98, 0.76, 15.91], [-5.27, 3.07, 16.06], [-3.81, 2.16, 18.06], [-5.29, 4.3, 18.87], [-6.71, 2.25, 18.13], [-5.35, 0.04, 18.01], [-9.26, 8.4, 7.43], [-7.9, 6.03, 7.43], [-6.54, 8.39, 7.43], [-5.27, 6.09, 7.32], [-3.96, 5.33, 9.52], [-5.27, 7.6, 9.51], [-6.57, 5.33, 9.51], [-7.9, 7.61, 9.53], [-6.58, 6.85, 11.65], [-7.9, 0.0, 11.65], [-9.22, 6.84, 11.65], [-10.54, 0.0, 11.65], [-9.23, 8.36, 13.81], [-7.9, 6.08, 13.77], [-6.59, 8.37, 13.77], [-5.26, 6.09, 13.77], [-3.94, 5.3, 15.87], [-5.29, 7.63, 15.9], [-6.51, 5.36, 15.91], [-7.88, 7.59, 15.91], [-6.62, 6.89, 18.21], [-7.9, 0.01, 17.99], [-9.2, 6.74, 18.01], [-7.81, 4.57, 17.94], [-1.36, 3.83, 7.43], [-10.54, 1.47, 7.43], [-9.18, 3.83, 7.43], [-7.9, 1.52, 7.32], [-6.6, 0.77, 9.52], [-7.9, 3.03, 9.51], [-9.21, 0.77, 9.51], [-10.54, 3.04, 9.53], [-9.22, 2.28, 11.65], [-10.54, 4.57, 11.65], [-1.32, 2.28, 11.65], [-2.63, 4.56, 11.65], [-1.32, 3.8, 13.77], [-0.0, 1.51, 13.8], [-9.23, 3.8, 13.77], [-7.92, 1.52, 13.78], [-6.62, 0.79, 15.89], [-7.91, 3.03, 15.88], [-9.28, 0.71, 15.95], [-0.02, 3.05, 15.92], [-9.21, 2.22, 17.97], [-0.07, 4.69, 17.99], [-1.28, 2.31, 18.17], [-10.52, 9.01, 18.4], [-3.99, 8.4, 7.43], [-2.63, 6.03, 7.43], [-1.27, 8.39, 7.43], [-10.54, 6.09, 7.32], [-9.23, 5.33, 9.52], [-10.54, 7.6, 9.51], [-1.3, 5.33, 9.51], [-2.63, 7.61, 9.53], [-1.31, 6.85, 11.65], [-2.63, 0.0, 11.65], [-3.96, 6.84, 11.65], [-5.27, 0.0, 11.65], [-3.96, 8.38, 13.77], [-2.63, 6.1, 13.76], [-1.29, 8.37, 13.81], [-10.53, 6.1, 13.8], [-9.2, 5.31, 15.88], [-0.01, 7.6, 16.03], [-1.34, 5.33, 15.87], [-2.65, 7.61, 15.9], [-1.44, 6.84, 18.13], [-2.6, 0.03, 18.0], [-4.1, 6.74, 17.96], [-2.65, 4.54, 17.95], [-6.38, 8.89, 31.08], [-1.87, 0.36, 30.89], [-7.59, 2.53, 30.61], [-0.09, 2.01, 30.7], [-5.2, 1.88, 30.87], [-2.77, 2.55, 30.31], [-3.4, 4.92, 30.45], [-4.11, 8.91, 29.93], [-5.39, 3.87, 29.39], [-6.1, 7.91, 28.79], [-6.65, 1.15, 28.78], [-9.5, 1.83, 28.65], [-4.29, 1.82, 28.58], [-1.83, 1.16, 28.4], [-7.55, 3.34, 28.19], [-3.09, 3.88, 27.89], [-4.33, 8.9, 27.18], [-5.1, 4.89, 26.87], [-5.6, 2.53, 26.59], [-8.46, 1.82, 26.49], [-3.19, 1.85, 26.48], [-0.75, 2.52, 26.35], [-6.52, 0.33, 26.14], [-2.01, 8.91, 25.76], [-3.29, 3.9, 25.13], [-4.03, 7.91, 24.72], [-4.53, 1.16, 24.52], [-7.38, 1.84, 24.39], [-2.11, 1.81, 24.39], [-4.98, 5.71, 24.3], [-5.48, 3.35, 24.05], [-6.23, 8.45, 23.71], [-2.2, 8.91, 22.94], [-2.95, 4.88, 22.65], [-3.46, 2.52, 22.48], [-6.3, 1.84, 22.26], [-1.02, 1.87, 22.29], [-9.19, 2.51, 22.18], [-4.45, 0.34, 22.1], [-5.14, 4.37, 21.61], [-6.39, 8.46, 20.93], [-7.0, 3.35, 20.45], [-2.42, 1.19, 20.42], [-5.15, 1.71, 20.17], [-10.53, 1.83, 20.07], [-8.13, 1.24, 20.21], [-3.4, 3.41, 20.09], [-3.98, 8.38, 19.98], [-1.11, 4.32, 31.08], [-7.14, 4.93, 30.89], [-2.32, 7.09, 30.61], [-5.36, 6.57, 30.7], [-10.47, 6.44, 30.87], [-8.04, 7.11, 30.31], [-8.67, 0.35, 30.45], [-9.38, 4.34, 29.93], [-0.12, 8.44, 29.39], [-0.83, 3.35, 28.79], [-1.38, 5.72, 28.78], [-4.23, 6.39, 28.65], [-9.56, 6.38, 28.58], [-7.1, 5.73, 28.4], [-2.28, 7.91, 28.19], [-8.36, 8.44, 27.89], [-9.6, 4.34, 27.18], [-10.37, 0.32, 26.87], [-0.33, 7.09, 26.59], [-3.19, 6.39, 26.49], [-8.46, 6.42, 26.48], [-6.02, 7.08, 26.35], [-1.25, 4.89, 26.14], [-7.28, 4.34, 25.76], [-8.56, 8.46, 25.13], [-9.3, 3.35, 24.73], [-9.81, 5.73, 24.52], [-2.1, 6.41, 24.39], [-7.39, 6.38, 24.39], [-10.23, 1.15, 24.29], [-0.2, 7.92, 24.03], [-0.96, 3.89, 23.71], [-7.48, 4.35, 22.96], [-8.22, 0.32, 22.65], [-8.73, 7.09, 22.45], [-1.05, 6.42, 22.24], [-6.3, 6.43, 22.3], [-3.94, 7.07, 22.2], [-9.72, 4.91, 22.1], [-10.38, 8.95, 21.55], [-1.13, 3.9, 20.92], [-1.7, 7.94, 20.4], [-7.69, 5.74, 20.44], [-10.42, 6.26, 20.14], [-5.27, 6.36, 20.08], [-2.86, 5.83, 20.23], [-8.62, 7.96, 20.0], [-9.29, 3.87, 19.94]], "relaxed_positions_A": [[-6.63, 3.83, 7.43], [-5.27, 1.47, 7.43], [-3.91, 3.83, 7.43], [-2.63, 1.52, 7.32], [-1.33, 0.77, 9.52], [-2.63, 3.03, 9.51], [-3.94, 0.77, 9.51], [-5.27, 3.04, 9.53], [-3.95, 2.28, 11.65], [-5.27, 4.57, 11.65], [-6.59, 2.28, 11.65], [-7.9, 4.56, 11.65], [-6.58, 3.8, 13.83], [-5.28, 1.55, 13.82], [-3.97, 3.78, 13.81], [-2.63, 1.5, 13.8], [-1.28, 0.75, 16.02], [-2.64, 3.0, 15.91], [-3.99, 0.77, 15.93], [-5.29, 3.09, 16.09], [-3.85, 2.17, 18.08], [-5.31, 4.32, 18.85], [-6.72, 2.25, 18.15], [-5.38, 0.03, 18.06], [-9.26, 8.4, 7.43], [-7.9, 6.03, 7.43], [-6.54, 8.39, 7.43], [-5.27, 6.09, 7.32], [-3.96, 5.33, 9.52], [-5.27, 7.6, 9.51], [-6.57, 5.33, 9.51], [-7.9, 7.61, 9.53], [-6.58, 6.85, 11.65], [-7.9, 0.0, 11.65], [-9.22, 6.84, 11.65], [-10.54, 0.0, 11.65], [-9.23, 8.36, 13.81], [-7.9, 6.08, 13.78], [-6.59, 8.38, 13.77], [-5.26, 6.09, 13.78], [-3.94, 5.31, 15.89], [-5.29, 7.64, 15.91], [-6.52, 5.37, 15.92], [-7.89, 7.6, 15.92], [-6.63, 6.86, 18.21], [-7.94, 0.0, 18.01], [-9.22, 6.75, 18.03], [-7.85, 4.57, 17.93], [-1.36, 3.83, 7.43], [-10.54, 1.47, 7.43], [-9.18, 3.83, 7.43], [-7.9, 1.52, 7.32], [-6.6, 0.77, 9.52], [-7.9, 3.03, 9.51], [-9.21, 0.77, 9.51], [-10.54, 3.04, 9.53], [-9.22, 2.28, 11.65], [-10.54, 4.57, 11.65], [-1.32, 2.28, 11.65], [-2.63, 4.56, 11.65], [-1.33, 3.8, 13.77], [-0.01, 1.51, 13.81], [-9.24, 3.8, 13.77], [-7.93, 1.52, 13.78], [-6.63, 0.8, 15.9], [-7.92, 3.03, 15.88], [-9.28, 0.72, 15.97], [-0.03, 3.06, 15.93], [-9.23, 2.23, 17.99], [-0.07, 4.65, 18.04], [-1.3, 2.28, 18.17], [-10.56, 9.01, 18.42], [-3.99, 8.4, 7.43], [-2.63, 6.03, 7.43], [-1.27, 8.39, 7.43], [-10.54, 6.09, 7.32], [-9.23, 5.33, 9.52], [-10.54, 7.6, 9.51], [-1.3, 5.33, 9.51], [-2.63, 7.61, 9.53], [-1.31, 6.85, 11.65], [-2.63, 0.0, 11.65], [-3.96, 6.84, 11.65], [-5.27, 0.0, 11.65], [-3.96, 8.38, 13.78], [-2.64, 6.1, 13.77], [-1.3, 8.38, 13.82], [-10.54, 6.1, 13.8], [-9.22, 5.33, 15.88], [-0.02, 7.61, 16.05], [-1.34, 5.35, 15.89], [-2.66, 7.62, 15.92], [-1.44, 6.83, 18.15], [-2.64, 0.04, 18.01], [-4.08, 6.76, 17.98], [-2.65, 4.53, 17.98], [-6.36, 8.88, 31.15], [-1.86, 0.36, 30.96], [-7.58, 2.52, 30.68], [-0.07, 2.0, 30.77], [-5.18, 1.87, 30.93], [-2.75, 2.54, 30.38], [-3.38, 4.91, 30.51], [-4.09, 8.9, 29.99], [-5.37, 3.87, 29.46], [-6.09, 7.9, 28.86], [-6.63, 1.14, 28.84], [-9.48, 1.82, 28.72], [-4.27, 1.81, 28.64], [-1.82, 1.15, 28.47], [-7.54, 3.34, 28.26], [-3.08, 3.87, 27.96], [-4.31, 8.89, 27.25], [-5.09, 4.88, 26.93], [-5.59, 2.52, 26.65], [-8.45, 1.82, 26.56], [-3.18, 1.85, 26.54], [-0.74, 2.51, 26.42], [-6.51, 0.32, 26.21], [-2.0, 8.9, 25.83], [-3.27, 3.89, 25.2], [-4.0, 7.91, 24.77], [-4.53, 1.16, 24.58], [-7.35, 1.83, 24.45], [-2.1, 1.8, 24.44], [-4.95, 5.71, 24.36], [-5.45, 3.35, 24.09], [-6.23, 8.44, 23.76], [-2.18, 8.91, 22.98], [-2.95, 4.87, 22.73], [-3.44, 2.5, 22.49], [-6.3, 1.84, 22.31], [-1.01, 1.86, 22.33], [-9.17, 2.49, 22.23], [-4.46, 0.31, 22.17], [-5.11, 4.39, 21.64], [-6.39, 8.44, 20.96], [-6.97, 3.37, 20.5], [-2.43, 1.2, 20.45], [-5.14, 1.69, 20.22], [-10.51, 1.83, 20.09], [-8.1, 1.26, 20.25], [-3.41, 3.42, 20.11], [-3.95, 8.37, 20.04], [-1.1, 4.32, 31.15], [-7.13, 4.92, 30.96], [-2.31, 7.08, 30.68], [-5.34, 6.56, 30.77], [-10.45, 6.43, 30.93], [-8.02, 7.1, 30.38], [-8.65, 0.34, 30.51], [-9.36, 4.34, 29.99], [-0.1, 8.43, 29.46], [-0.82, 3.34, 28.86], [-1.36, 5.71, 28.84], [-4.21, 6.39, 28.72], [-9.54, 6.38, 28.64], [-7.09, 5.72, 28.47], [-2.27, 7.9, 28.26], [-8.35, 8.43, 27.96], [-9.58, 4.33, 27.25], [-10.36, 0.32, 26.93], [-0.32, 7.08, 26.65], [-3.18, 6.38, 26.56], [-8.45, 6.41, 26.54], [-6.01, 7.08, 26.42], [-1.24, 4.88, 26.21], [-7.27, 4.34, 25.83], [-8.54, 8.46, 25.2], [-9.27, 3.34, 24.77], [-9.8, 5.73, 24.57], [-2.08, 6.39, 24.45], [-7.37, 6.37, 24.44], [-10.21, 1.15, 24.36], [-0.18, 7.91, 24.07], [-0.96, 3.88, 23.76], [-7.46, 4.35, 22.99], [-8.22, 0.31, 22.72], [-8.71, 7.07, 22.47], [-1.05, 6.42, 22.29], [-6.28, 6.42, 22.34], [-3.92, 7.04, 22.24], [-9.73, 4.89, 22.17], [-10.37, 8.96, 21.6], [-1.12, 3.89, 20.97], [-1.67, 7.95, 20.43], [-7.7, 5.75, 20.48], [-10.41, 6.23, 20.18], [-5.26, 6.36, 20.09], [-2.85, 5.86, 20.28], [-8.64, 7.97, 20.04], [-9.25, 3.85, 20.0]], "largest_force_eV_per_A": 0.021}, "run_times": ["structure search with the learned potential PET-MAD and D3 (192 atoms): 414 s on 16 vCPUs (Intel Xeon).", "r²SCAN+rVV10 relaxation of a slab in our DFT code, 7 runs (96 to 192 atoms): 84 to 1,412 s each on 16 vCPUs (AMD EPYC, Intel Xeon).", "r²SCAN+rVV10 single point of a slab in our DFT code, 3 runs (192 atoms): 464 to 691 s each on 60 vCPUs (AMD EPYC, Intel Xeon).", "r²SCAN+rVV10 single point of a slab in our DFT code, 4 runs (96 atoms): 106 to 256 s each on 16 vCPUs (Intel Xeon)."]}